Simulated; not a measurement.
{"formula": "RbLaSe4", "space_group": "P4/nbm", "property": "lattice thermal conductivity", "of": {"temperature_K": 300}, "method": {"name": "the phonons' Boltzmann equation with three-phonon, four-phonon and isotope scattering, and wave-like tunnelling between branches, on forces from r²SCAN+rVV10", "program": "The DFT code, phono3py 4.13 and FourPhonon 1.3, with our own scripts for the force constants", "known_error": "In our test of r²SCAN near 300 K on 44 crystals that are bonded in three dimensions, it lay typically 13% above single crystals' measured values and 50% above polycrystals', and one in ten was off by a factor of 2."}, "notes": ["The crystal is taken as perfectly ordered, and any mixing of its elements on one kind of site, as in a solid solution, would usually lower the conductivity, and greatly if their masses differ widely.", "The conductivity is a mean over directions, for the perfect lattice as it is at 0 K, whether or not that survives to this temperature.", "The force constants were fitted to the forces in 76 randomly displaced supercells, with Born charges found by perturbation theory with r²SCAN.", "The strongest bonds set the cubic forces' share, which says little of a loosely held atom.", "The carriers' medians are weighted by the heat that each mode carries, and that of the free path needn't be the product of the other two. These medians follow whichever modes still carry the heat, so more scattering can raise them.", "The carriers' speed along a direction is only its part that way, and the figures that name no direction are of the mean.", "Branches are counted from the lowest at each wavevector.", "The phonons' mesh has 847 wavevectors, and a listed mode's share of the heat is that of all its equivalent wavevectors together. The modes nearest Γ also stand for the longer waves that the mesh misses, so their shares, and those of the lowest frequencies, depend on the mesh.", "Tunnelling between branches is in the conductivity, and is left out of the shares of the heat and of the medians.", "Wavevectors q are in the reciprocal axes of the conventional cell.", "The remaining notes are on the crystal's structure and ground state.", "The gap in r²SCAN+rVV10 is typically 20 to 30% too narrow, by our tests."], "structure": {"origin_choice": 2, "cell": {"a": 6.439, "c": 8.632}, "sites": [["Rb", "2a", 0.25, 0.25, 0], ["La", "2b", 0.25, 0.25, 0.5], ["Se", "8m", 0.1185, 0.8815, 0.2887]], "relaxed_in": "r²SCAN+rVV10", "starting_structure": "a calculated one from the Open Quantum Materials Database"}, "values": {"conductivity_W_per_m_K": 1.4, "conductivity_by_axis_W_per_m_K": {"a": 1.7, "b": 1.7, "c": 0.79}, "isotopically_pure_conductivity_W_per_m_K": 1.4, "conductivity_in_100_nm_grains_W_per_m_K": 1.1, "conductivity_by_axis_within_one_100_nm_grain_W_per_m_K": {"a": 1.4, "b": 1.4, "c": 0.59}, "frequency_below_which_heat_is_carried_in_100_nm_grains_cm-1": {"50%": 44, "90%": 97}, "percent_of_heat_by_the_lowest_three_branches_in_100_nm_grains": 50, "lattice_thermal_diffusivity_mm2_per_s": 1.0, "isochoric_heat_capacity_MJ_per_m3_K": 1.34, "heat_carriers": {"median_free_path_nm": 15, "median_speed_km_per_s": 1.9, "median_lifetime_ps": 6.8, "percent_of_heat_capacity_that_carries_half_the_heat": 1.5}, "heat_carriers_along_the_best_direction": {"median_speed_km_per_s": 1.5, "median_lifetime_ps": 6.5, "percent_of_heat_capacity_that_carries_half_the_heat": 1.0}, "heat_carriers_along_the_worst_direction": {"median_speed_km_per_s": 1.2, "median_lifetime_ps": 13, "percent_of_heat_capacity_that_carries_half_the_heat": 0.28}, "frequency_below_which_heat_is_carried_cm-1": {"50%": 39, "90%": 88}, "percent_of_heat_by_frequency_cm-1": {"0 to 20": 19, "20 to 40": 32, "40 to 60": 26, "60 to 80": 10, "80 to 100": 6, "100 to 120": 2, "120 to 140": 2, "over 140": 3}, "percent_of_heat_by_branch": {"1": 19, "2": 24, "3": 10, "4": 21, "5": 2, "6": 2, "7 to 36": 22}, "modes_that_carry_the_most_heat": [{"branch": 1, "at": "q = (1/11, 0, 1/7)", "equivalent_wavevectors": 8, "frequency_cm-1": 15, "speed_km_per_s": 2.0, "lifetime_ps": 71, "percent_of_heat": 3.8}, {"branch": 2, "at": "q = (1/11, 0, 0)", "equivalent_wavevectors": 4, "frequency_cm-1": 13, "speed_km_per_s": 2.8, "lifetime_ps": 52, "percent_of_heat": 3.0}, {"branch": 4, "at": "q = (2/11, 1/11, 1/7)", "equivalent_wavevectors": 16, "frequency_cm-1": 44, "speed_km_per_s": 3.6, "lifetime_ps": 9.2, "percent_of_heat": 2.4}, {"branch": 4, "at": "q = (1/11, 1/11, 0)", "equivalent_wavevectors": 4, "frequency_cm-1": 28, "speed_km_per_s": 4.1, "lifetime_ps": 20, "percent_of_heat": 2.2}, {"branch": 2, "at": "q = (1/11, 0, 1/7)", "equivalent_wavevectors": 8, "frequency_cm-1": 16, "speed_km_per_s": 2.4, "lifetime_ps": 24, "percent_of_heat": 2.1}, {"branch": 4, "at": "q = (2/11, 1/11, 0)", "equivalent_wavevectors": 8, "frequency_cm-1": 42, "speed_km_per_s": 3.8, "lifetime_ps": 13, "percent_of_heat": 1.9}, {"branch": 4, "at": "q = (1/11, 1/11, 1/7)", "equivalent_wavevectors": 8, "frequency_cm-1": 31, "speed_km_per_s": 3.8, "lifetime_ps": 10, "percent_of_heat": 1.8}, {"branch": 4, "at": "q = (1/11, 0, 1/7)", "equivalent_wavevectors": 8, "frequency_cm-1": 23, "speed_km_per_s": 3.1, "lifetime_ps": 13, "percent_of_heat": 1.8}], "heat_capacity_weighted_anharmonic_linewidth_percent_of_frequency": 2.6, "cubic_forces_at_classical_thermal_displacements_percent_of_harmonic": 22, "four_phonon_percent_of_heat_carrying_phonons_scattering": 9, "tunnelling_percent_of_conductivity": 9}, "ground_state": {"method": "r²SCAN+rVV10", "program": "dft", "energy_above_hull_meV_per_atom": 7, "magnetic_order": "none"}, "notes_on_the_results": {"notes": ["The conductivity would be 13% higher without four-phonon scattering, and 1% lower in the relaxation-time approximation.", "Our own correction for the longest sound waves, which phono3py's mesh samples poorly, gives 9% of the conductivity.", "The grains' walls are taken to scatter every phonon. The conductivity in grains includes 0.12 W/(m K) of tunnelling, which was calculated again with the walls' scattering added to the modes' widths. The values by axis within one grain include tunnelling.", "Tunnelling isn't calculated again for the mean values without four-phonon scattering and with one isotope of each element, but is held at 0.12 W/(m K).", "By the fitted force constants, the lowest optical mode at Γ is 13 cm⁻¹, with 67% of its kinetic energy on Se and 29% on La; and the lowest mode of the waves that double the cell, at Z, is 26 cm⁻¹, moving the atoms mostly perpendicular to c, with 66% of its kinetic energy on Se and 34% on La. Under 40 cm⁻¹ the fit can be off by tens of cm⁻¹, and can hide a weak instability. A mode can be low because its atoms are heavy, so these shares needn't show which atom is held most loosely.", "A separate calculation of its harmonic spectrum, by frozen waves, found no imaginary mode at its own wavevectors."]}, "run_times": {"this_property": ["Drawing of randomly displaced supercells: 1 s on 4 vCPUs (Intel Xeon).", "r²SCAN+rVV10 single point, 80 runs: from 7 s (36 atoms, 2×2×2 k-mesh) to 72 s (60 atoms, 2×2×2 k-mesh) on 16 vCPUs, summing to 24 min.", "r²SCAN DFPT permittivity and Born charges with their ground state (12 atoms, 54 k-points, further k-points of its own for the field's response): 27 s on 16 vCPUs (AMD EPYC).", "phono3py and FourPhonon, phonon Boltzmann transport with three-phonon scattering and randomly sampled four-phonon processes, after a fit of force constants to given forces (12 atoms, 847 three-phonon q-points): 3.5 min on 16 vCPUs (AMD EPYC).", "Together these used 7.5 vCPU-hours."]}}